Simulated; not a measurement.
{"fragment": "Cu(hfac)2", "formula": "CuC10H2O4F12", "covered_by": "C2H5*, 5 in the cell, or 2.7 a nm²", "abbreviations": {"hfac": "hexafluoroacetylacetonate, C5HO2F6"}, "face": "θ-CuAl₂(001)", "about": "Part of a network of reactions for the thermal atomic layer deposition of CuAl2 on itself. The slab was cut from the crystal at rev-vdW-DF2's lattice (a = 6.044, c = 4.870 Å), and is 7.1 Å thick, with its lowest 55% of atoms held and Al outermost. In rev-vdW-DF2 it had the lowest surface energy of 29 endings of 9 low-index faces that aren't polar, each in its smallest cell, at chemical potentials midway between those of the film's equilibria with its two neighbouring solids. In rev-vdW-DF2's tests of this slab with Cl, CO and an adatom, a finer k-mesh than the energies' moved an energy of adsorption by up to 0.07 eV (5.8%), a wider cell (where the site was the same) by 0.02 eV (1.8%), and more held layers by 0.10 eV (8.0%), where the percentages are of those energies' mean size. The film is taken to be this form of the crystal, though it may grow in another, or be amorphous.", "method": "Plane-wave PAW DFT in our DFT code. rev-vdW-DF2 made the structures and vibrations, from starts that learned potentials proposed, and r²SCAN+rVV10, optB88-vdW and RPBE are single points on those structures. optB88-vdW is close kin to rev-vdW-DF2, so their agreement shows little. RPBE has no dispersion, so it binds large fragments too weakly, to the slab and to each other. A star marks what is adsorbed. Energies are electronic, with no zero-point energy unless they say so. PET-MAD ran with D3 dispersion. The slab is Al80Cu30, with its lowest 60 atoms held, in a cell of 1.83 nm² by 25 Å, with a dipole correction. Its k-mesh is 2×2 shifted for structures and 3×3 for energies, which are extrapolated from a Gaussian smearing of 0.2 eV. Each energy had a search for lower electronic states. rev-vdW-DF2's also tested for a magnet, and the other methods have spin only where it found one. In a bond or a structure the slab's atoms are marked (s) and the layer's (l), and z is from the slab's highest atom under the layer alone. Atoms count as bonded within 1.22 times the sum of their covalent radii plus 0.1 Å, and hollows of different stacking aren't told apart. Wavenumbers are with the slab held still, so by the reduced mass the stretch of a bond to one of its atoms is too low, by up to about half where that atom is much the lighter. The layer is held still too, so the stretch of a heavy atom's bond to one of its light atoms can be several times too low. The layer's copies are spectators, and whatever the equation names is added to them. Every structure has that same count, which stay whole on the slab but are arranged anew, and its energy is taken against the layer alone, as its own search arranged it, which needn't be the lowest way. What is added can squeeze the spectators into the rest of a small cell, which can cost more than on a wide face at this coverage. Only a metal atom that is added, bare or in a complex, may bond to spectators, and not if one of its ligands is their like. Any other bond to one counts as another species, and so as another step. Whether such a layer would form, or last at a process's temperature, isn't tested here.", "the_layer_alone_in_rev-vdW-DF2": {"copies_by_their_bonds": {"C to 1 Al": 5}}, "known_errors": ["Against 9 binding energies of H, O and small molecules on Ru, Rh and Ir, derived from measurements, the mean absolute error was 0.33 eV (29% of the mean size) in rev-vdW-DF2, 0.49 (43%) in r²SCAN+rVV10, 0.33 (29%) in optB88-vdW and 0.29 (25%) in RPBE. In rev-vdW-DF2, all of them were too strong. RPBE's error is mostly that of NH₃ and two alkanes, which it binds too weakly or not at all. In rev-vdW-DF2, 7 differences between them of over 0.2 eV (0.61 on average) were 25% off, and 100% had the right sign. So rev-vdW-DF2 missed our pass mark (0.2 eV and 25%, with differences under 50% off and 85% right in sign). Trends between faces are barely tested. No measured case had a halogen, a precursor or a large ligand, or was on Mo or a compound.", "In all 26 whole reactions that were checked against tabulated enthalpies (of metal halides, carbonyls and RuO₄), all four methods put the way from the gaseous precursor to the film too far uphill, by a mean 1.6 to 1.9 eV a molecule (47% to 57% of the mean size). Their spread doesn't show this error, and how it's shared among the steps is unknown.", "That check is of clean faces. Among spectators only two values were checked, water's binding among O on Ru and CO's barrier to burning among O on Rh (with 0.44 of a layer, against the measured 0.5), and the mean absolute error was 0.18 eV (20% of the mean size) in rev-vdW-DF2, 0.33 (37%) in r²SCAN+rVV10, 0.18 (21%) in optB88-vdW and 0.27 (30%) in RPBE. These are too few for a pass.", "A lower arrangement may exist. A fragment that is no step's reactant has seldom had such a start.", "Of 161 random states and tops on covered faces, a search twice as long from another seed found one lower by over 0.1 eV for 29 (18%), by 1.12 eV at most, and only a higher one for 25. It found one for 1 of the 2 that had none.", "In 14 random cases with no spin in the narrower cells, VASP's r²SCAN+rVV10 gave the saddles' heights over their two ends within 0.008 eV of this program's on average (1.0% of their mean size), and 0.04 eV at worst."], "search": "The learned potential PET-MAD relaxed 56 starts, and then 32 changes to the lowest. The starts brought the free molecule down onto the layer or into a hole in it, or took its poses from the clean face, so a lower form may lie behind a barrier. Some were set aside, as it broke up (9 starts). Another learned potential relaxed the lowest again. DFT relaxed 4 of the proposed structures.", "reaction": "Cu(hfac)2(g) → Cu(hfac)2*", "its_energy_eV": {"covered": {"rev-vdW-DF2": -5.74, "r²SCAN+rVV10": -6.29, "optB88-vdW": -6.35, "RPBE": -1.58, "range": "4.77 eV, 96% of their mean size (0.61 eV without RPBE)", "signs": "agree"}, "clean": {"rev-vdW-DF2": -6.16, "r²SCAN+rVV10": -6.5, "optB88-vdW": -6.59, "RPBE": -3.28}}, "rise_from_the_clean_face_eV": {"rev-vdW-DF2": 0.41, "r²SCAN+rVV10": 0.21, "optB88-vdW": 0.24, "RPBE": 1.7, "range": "1.49 eV, 233% of their mean size (0.20 eV without RPBE)", "signs": "agree"}, "entrance": "PET-MAD pressed the molecule through the layer onto the slab and lifted it off in several ways, and DFT relaxed only the highest point of the lowest one or two, with the height of its centre held and springs that keep its bonds from stretching far, which can raise it. A point whose layer then moved by over 0.8 Å is passed over, so the easiest way in may be lower. It lay 5.0 Å from the slab, and at -0.31 eV against the free molecule in rev-vdW-DF2. So no clear barrier over the gas was seen, but the potential may hide one further in. The layer moved by up to 0.5 Å in that relaxation, so a point further in may lie higher.", "in_rev-vdW-DF2": {"bonded": "Cu to 4 Al and 1 Cu; O to 1 Al (×3); C to 1 Al (×2); F to 1 Al; O to 2 Al", "bonded_on_the_clean_face": "Cu to 4 Al and 1 Cu; O to 1 Al (×3); C to 1 Al (×2); F to 1 Al; O to 2 Al", "bonds_to_the_slab_Å": {"Cu1–Cu(s)": [2.4], "Cu1–Al(s)": [2.56, 2.59, 2.66, 2.85], "O2–Al(s)": [1.84], "C6–Al(s)": [2.18], "O7–Al(s)": [1.78], "F10–Al(s)": [2.26], "O16–Al(s)": [1.85], "C20–Al(s)": [2.15], "O21–Al(s)": [1.85, 1.97]}, "own_bonds_Å": {"Cu1–O2": 2.08, "O2–C3": 1.36, "C3–C4": 1.34, "C4–C6": 1.48, "C6–O7": 1.44, "C6–C8": 1.52, "C8–F9": 1.34, "C8–F10": 1.42, "C8–F11": 1.34, "C3–C12": 1.51, "C12–F13": 1.35, "C12–F14": 1.38, "C12–F15": 1.35, "Cu1–O16": 2.12, "O16–C17": 1.35, "C17–C18": 1.34, "C18–C20": 1.49, "C20–O21": 1.49, "C20–C22": 1.53, "C22–F23": 1.37, "C22–F24": 1.36, "C22–F25": 1.36, "C17–C26": 1.51, "C26–F27": 1.36, "C26–F28": 1.36, "C26–F29": 1.35}, "bader_charge_e": -4.87, "bader_charges_e": {"Cu1": 0.18, "O2": -1.32, "C3": 0.56, "C4": -0.02, "C6": 0.01, "O7": -1.3, "C8": 1.65, "F9": -0.64, "F10": -0.69, "F11": -0.62, "C12": 1.71, "F13": -0.63, "F14": -0.64, "F15": -0.62, "O16": -1.32, "C17": 0.56, "C18": -0.01, "C20": -0.09, "O21": -1.41, "C22": 1.69, "F23": -0.68, "F24": -0.62, "F25": -0.63, "C26": 1.73, "F27": -0.63, "F28": -0.62, "F29": -0.63}, "work_function_eV": {"the_layer_alone": 4.24, "with_it": 4.64}, "to_the_nearest_spectators_Å": ["F9–H(l) 2.39", "F14–H(l) 2.61", "F14–H(l) 2.78"], "structure_Å": "Cu1 0.00 0.00 0.91; O2 1.54 -1.26 1.52; C3 2.46 -0.91 2.46; C4 3.12 0.25 2.53; H5 3.85 0.35 3.34; C6 2.97 1.42 1.63; O7 1.64 1.57 1.10; C8 3.22 2.66 2.47; F9 4.35 2.60 3.20; F10 3.35 3.83 1.69; F11 2.20 2.94 3.31; C12 2.70 -2.03 3.44; F13 3.56 -1.70 4.42; F14 3.25 -3.12 2.79; F15 1.56 -2.46 4.01; O16 -1.89 0.72 1.54; C17 -2.47 1.31 2.61; C18 -2.96 2.56 2.63; H19 -3.48 2.89 3.53; C20 -2.70 3.61 1.61; O21 -1.53 3.22 0.77; C22 -2.30 4.82 2.45; F23 -1.78 5.85 1.71; F24 -1.34 4.54 3.38; F25 -3.37 5.32 3.11; C26 -2.51 0.42 3.83; F27 -3.17 -0.75 3.59; F28 -1.24 0.07 4.19; F29 -3.10 1.00 4.89; Cu(s) -0.15 0.26 -1.47; Al(s) -1.92 1.51 -0.13; Al(s) 1.28 2.07 -0.57; Al(s) -1.47 -1.63 -0.47; Al(s) 1.73 -1.43 -0.31; Al(s) 4.11 1.13 -0.21; Al(s) 3.59 4.44 -0.47; Al(s) -4.03 3.97 -0.05; Al(s) -0.95 4.39 -0.55; H(l) 6.37 1.62 2.40; H(l) 1.40 -4.90 2.31; H(l) 4.79 -5.37 2.23"}, "notes": ["Cu(hfac)2* is bound differently on the clean face (Cu to 4 Al and 1 Cu; O to 1 Al (×3); C to 1 Al (×2); F to 1 Al; O to 2 Al), so the two faces' values are of unlike states."], "doubts": ["Some of these results are doubtful; see the notes after them."], "notes_on_the_results": {"doubts": ["Cu(hfac)2*, with the layer, moves an atom of the slab by about 1.07 Å, so it doesn't simply lie on the face as that was cut.", "On PET-MAD 9 of 56 starts of Cu(hfac)2* broke up, so it may split where it reaches the slab, as most of those starts put it in a ready hole in the layer. Its state is only the lowest that stayed whole.", "On PET-MAD 41 of 112 starts of Cu(hfac)2* on the clean face broke up, so it may split as it lands. Its state is only the lowest that stayed whole."]}, "run_times": ["a search for a fragment's layers with the learned potential PET-MAD (250 atoms): 13,438 s on 16 vCPUs (AMD EPYC).", "anneals by molecular dynamics, and relaxations with a learned potential, and not DFT (145 atoms): 63 s on one shared H100.", "relaxations with a learned potential, and not DFT, 2 runs (145 to 174 atoms): 2 to 3 s each on one shared H100.", "rev-vdW-DF2 relaxation of a slab in our DFT code, 9 runs (145 to 174 atoms): 210 to 628 s each on 16 vCPUs (AMD EPYC, Intel Xeon).", "rev-vdW-DF2 single point on a slab in our DFT code, with a search for lower electronic states, 6 runs (145 to 174 atoms): 72 to 909 s each on 16 vCPUs (AMD EPYC, Intel Xeon).", "a search for a fragment's poses with the learned potential PET-MAD (139 atoms): 3,090 s on 16 vCPUs (AMD EPYC).", "a search for a fragment's poses among spectators with the learned potential PET-MAD (174 atoms): 3,448 s on 16 vCPUs (Intel Xeon).", "r²SCAN+rVV10 single point on a slab in our DFT code, with a search for lower electronic states, 3 runs (145 to 174 atoms): 206 to 690 s each on 16 vCPUs (AMD EPYC, Intel Xeon).", "optB88-vdW single point on a slab in our DFT code, with a search for lower electronic states, 3 runs (145 to 174 atoms): 91 to 103 s each on 16 vCPUs (AMD EPYC, Intel Xeon).", "RPBE single point on a slab in our DFT code, with a search for lower electronic states, 3 runs (145 to 174 atoms): 66 to 91 s each on 16 vCPUs (AMD EPYC).", "rev-vdW-DF2 force constants of an adsorbate by finite differences in our DFT code, 5 runs (174 atoms): 797 to 1,677 s each on 16 vCPUs (AMD EPYC, Intel Xeon).", "rev-vdW-DF2 relaxation with a molecule's height held in our DFT code, with the learned potential PET-MAD choosing the steps, 2 runs (174 atoms): 859 to 1,430 s each on 16 vCPUs (AMD EPYC).", "rev-vdW-DF2 single point on a slab in our DFT code, with a search for lower electronic states (174 atoms): 543 s on 32 vCPUs (AMD EPYC).", "r²SCAN+rVV10 single point on a slab in our DFT code, with a search for lower electronic states (174 atoms): 314 s on 32 vCPUs (AMD EPYC).", "optB88-vdW single point on a slab in our DFT code, with a search for lower electronic states (174 atoms): 291 s on 32 vCPUs (AMD EPYC).", "RPBE single point on a slab in our DFT code, with a search for lower electronic states (174 atoms): 193 s on 32 vCPUs (AMD EPYC)."]}